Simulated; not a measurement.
{"formula": "HgCdTe2", "space_group": "Pmn2_1", "property": "point defect", "of": {"defect": "N on Te's site", "site": ["Te", "2a", 0, 0.4173, 0.8729]}, "method": {"name": "HSE06 supercell at one k-point, with the atoms held where r²SCAN+rVV10 left them after a search in PBEsol, and corrected for its size", "program": "VASP 6.6.1, with our DFT code for the band gap and the permittivities, and pydefect 0.10.1 for the correction"}, "notes": ["Charges from +1 to −1 were calculated, in a supercell of 48 atoms whose images lie 11.0 Å apart. There, at one mean-value k-point, away from Γ, VASP relaxed eleven defect structures with PBEsol, and then, with r²SCAN+rVV10, the best at each charge that the defect held. A relaxation stops, often at its first step in the second functional, once it is predicted to gain under 4 meV more in the first or 8 meV in the second, and that gain is counted. One that runs out of steps may have up to 50 meV left. The size correction (after Kumagai and Oba) uses a static permittivity of 13.5 to 14.5 by axis, from our DFT code's perturbation theory with r²SCAN. That functional gives this crystal a direct gap of only 0.34 eV, so the permittivity is a rough one, from a coarse k-mesh that avoids the points of high symmetry. Of two sites it is on the one that is lowest at a charge of −1, by 0.24 eV in PBEsol. Its other charges were started only there, and on another site its levels may differ.", "Only the nearest neighbours are listed, so longer bonds may be left out.", "A shallow level's depth isn't the hybrid's own, since the model takes its mass and permittivity from the study in r²SCAN.", "The remaining notes are on the crystal's structure and ground state.", "The ground state's two gaps alone don't show whether spin–orbit coupling has inverted the bands.", "With spin–orbit coupling a gap in r²SCAN+rVV10 is usually too narrow, unless the bands are inverted, so it needn't be nearer the real one than the gap without."], "caution": "Some of these results are doubtful; see the notes after them.", "values": {"host_band_gap_eV": 0.72, "stable_charges": [0, -1], "transition_levels": [{"charges": "0/-1", "above_valence_band_eV": 0.04, "below_conduction_band_eV": 0.68, "kind": "shallow acceptor"}]}, "structure": {"cell": {"a": 4.604, "b": 7.965, "c": 7.568}, "sites": [["Hg", "2a", 0, 0.0829, 0], ["Cd", "2a", 0, 0.4177, 0.4997], ["Te", "2a", 0, 0.0841, 0.3739], ["Te", "2a", 0, 0.4173, 0.8729]], "relaxed_in": "r²SCAN+rVV10", "starting_structure": "a calculated one from the Alexandria database"}, "ground_state": {"method": "r²SCAN+rVV10", "program": "our DFT code", "energy_above_hull_meV_per_atom": 9, "magnetic_order": "none"}, "notes_on_the_results": {"notes": ["VASP then ran HSE06 on four of the defect's structures and on the perfect cell, with the atoms held. Those are the states that were stable in r²SCAN or might become so, and the hybrid hasn't tested any other charge. The valence-band top is the perfect cell's highest level, moved by r²SCAN's step from its k-point to the true top, and the gap of 0.7 eV is HSE06's by our DFT code. These values leave out spin–orbit coupling, which narrows the ground state's gap by 0.23 eV.", "As the Fermi level rises through the gap, the defect's charge goes from 0 to −1. (0/−1) is shallow: no deeper state of its hole was found, and a hydrogen-like model with a calculated band mass of 0.55 free-electron masses binds it by roughly 0.038 eV. No positive state was found to be stable in the gap (though +1 misses by only 0.02 eV).", "Counting from the valence-band top, the study from r²SCAN+rVV10's energies, in the same gap, has (0/−1) shallow, about 0.038 eV from the valence-band top by a hydrogen-like model.", "At a charge of −1, it has 1 Hg at 2.20 Å and 3 Cd at 2.20 Å, where Te had 3 Cd at 2.82 Å and 1 Hg at 2.83 Å, and one Hg atom has moved 0.7 Å towards the defect's site.", "Another form of this crystal is 5 meV per atom lower, so this one may be unstable to a distortion that this supercell can't hold.", "The remaining notes are on the crystal's structure and ground state.", "In r²SCAN+rVV10, a gap as narrow as this crystal's is often half the real one, or less."], "on_the_method": {"known_error": "Only two deep acceptors' levels were checked, which were 0.06 and 0.13 eV deeper than measured."}}, "run_times": {"this_property": ["Our DFT code, r²SCAN single point, 2 runs (8 atoms): 10 s (45 k-points) and 20 s (144 k-points) on 4 vCPUs.", "Our DFT code, r²SCAN single point with band energies (8 atoms, 90 k-points, bands at 111 k-points): 14 s on 16 vCPUs (AMD EPYC).", "Our DFT code, r²SCAN single point with band energies, 2 runs (8 atoms, 90 k-points, bands at 4 k-points): 15 to 18 s each on 4 vCPUs (AMD EPYC).", "Our DFT code, HSE06 single point (8 atoms, 54 k-points): 1.8 min on 16 vCPUs (AMD EPYC).", "Our DFT code, r²SCAN single point with band energies (8 atoms, 72 k-points, bands at 4 k-points): 15 s on 4 vCPUs (AMD EPYC).", "Our DFT code, r²SCAN DFPT permittivity and Born charges with their ground state (8 atoms, 45 k-points): 3.0 min on 16 vCPUs (AMD EPYC).", "Our DFT code, r²SCAN DFPT Γ-point phonons with their ground state (8 atoms, 45 k-points): 15 min on 16 vCPUs (AMD EPYC).", "pydefect, finite-size charge corrections, 12 runs: 2 to 3 s each on 4 vCPUs, summing to 27 s.", "Its runs, timed or not, include those on the perfect crystal, and the semilocal search for the defect's structures."]}}